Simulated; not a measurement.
{"material": "amorphous B₀.₈La₀.₂O₁.₅ on GaN", "family": "amorphous insulators on GaN and silicon carbide", "design": {"channel": "GaN", "host": "B", "guest": "La", "share": 0.2, "nitrogen": 0}, "what": "one cell of amorphous B₀.₈La₀.₂O₁.₅", "formula": "La10B40O75", "method": "Quenched from the melt with the learned potential PET-MAD, which also gave the vibrations, and relaxed with its cell in r²SCAN (our DFT code). The gap with vibrations is from one snapshot, so its difference from the gap at rest is noisy. A gap is at Γ. It passes over one filled level for every 20 anions, and up to as many empty ones that are spread over fewer than ten atoms. The optical permittivity is from r²SCAN in VASP.", "check_against_measurements": {"summary": "Barriers for holes were compared with 18 photoemission values from three groups, mostly of simple oxides on GaN. A change of insulator within one group's values was 0.63 eV off, against 1.03 eV for predicting no change, but among the metal oxides alone it was hardly better than predicting no change. Barriers for electrons failed the same check (1.6 eV off, no better than no change), and oxynitrides, the interface's own dipole and the other properties are unchecked.", "properties": {"barrier for holes": {"bar": "missed, with an error in a change of 0.63 eV, where 0.5 was allowed and predicting no change gives 1.03", "least_change_taken_as_resolved": "0.65 eV"}}, "failed": {"barrier for electrons": "an error in a change of 1.63 eV, against a bar of 0.50 and 1.60 for predicting no change"}}, "known_limit": "Against 12 measured cases on GaN and SiC, ten of this method's conduction edges were within about 0.8 eV, as often high as low. MgO's was about 3 eV too low, and that of an oxide of Al and Ti 1.5 eV too high. So a change in the barrier for electrons between insulators was no better than predicting none.", "caveats": ["By our own rule, a cell is partly crystallised if its cations' strongest Bragg peak is over half a perfect crystal's. Glassy ones have 0.15 to 0.4 of it, and some lie between.", "The hybrid's gaps of these glasses can miss those of real films by about 2 eV either way. Silica's is 9.9 eV against a measured 8.9 (Afanas'ev and Stesmans, 2000), and MgO's barriers on GaN are 2.3 eV for holes and 0.1 for electrons, against a measured 1.2 and 2.8 (Supardan and colleagues, 2019)."], "quench_ps": 13.8, "partly_crystallised": false, "density_g_cm3": 2.979, "optical_permittivity_zz": 2.549, "gap_ev": {"r2scan": 4.709, "hse06": 6.055, "dielectric_dependent_pbe0": 8.198, "dielectric_dependent_pbe0_with_vibrations": 8.042}, "cations": {"B": {"anions_around": 3.025, "median_bond_angstrom": 1.376}, "La": {"anions_around": 7.3, "median_bond_angstrom": 2.528}}, "largest_force_left_ev_angstrom": 0.05, "structure_from_learned_potential": {"lattice_angstrom": [[11.965, 0.0, 0.0], [0.0, 11.965, 0.0], [0.0, 0.0, 11.965]], "sites_fractional": [["La", 0.9963, 0.6999, 0.5041], ["O", 0.7711, 0.9381, 0.2098], ["O", 0.0635, 0.4871, 0.0153], ["O", 0.8083, 0.1872, 0.6319], ["O", 0.9448, 0.8428, 0.394], ["O", 0.0095, 0.816, 0.7646], ["O", 0.2715, 0.62, 0.0013], ["B", 0.3376, 0.0823, 0.594], ["O", 0.889, 0.0897, 0.8785], ["O", 0.5919, 0.4686, 0.9359], ["O", 0.1983, 0.179, 0.9637], ["O", 0.4786, 0.3509, 0.8269], ["O", 0.4772, 0.246, 0.2344], ["O", 0.778, 0.7062, 0.2737], ["B", 0.2761, 0.7195, 0.7451], ["O", 0.1485, 0.7182, 0.3706], ["B", 0.1573, 0.0945, 0.7112], ["B", 0.5009, 0.4677, 0.8533], ["La", 0.1355, 0.6225, 0.1803], ["La", 0.4622, 0.7343, 0.5157], ["O", 0.7838, 0.2389, 0.443], ["B", 0.7918, 0.6871, 0.7705], ["B", 0.1828, 0.2508, 0.8657], ["B", 0.0098, 0.9292, 0.3548], ["B", 0.8128, 0.0267, 0.914], ["La", 0.886, 0.4205, 0.3596], ["B", 0.7441, 0.1887, 0.5443], ["O", 0.082, 0.1014, 0.6132], ["O", 0.8026, 0.0692, 0.3467], ["B", 0.7229, 0.7314, 0.3721], ["B", 0.9326, 0.4933, 0.6517], ["B", 0.2238, 0.7176, 0.9587], ["O", 0.2918, 0.2248, 0.308], ["O", 0.6403, 0.6183, 0.6086], ["La", 0.1147, 0.157, 0.3208], ["La", 0.9355, 0.2538, 0.7628], ["B", 0.5913, 0.4717, 0.2703], ["O", 0.6352, 0.1418, 0.5321], ["O", 0.2573, 0.7563, 0.8546], ["O", 0.7699, 0.6876, 0.4711], ["B", 0.8397, 0.1785, 0.3615], ["O", 0.9058, 0.4978, 0.5398], ["B", 0.6623, 0.5267, 0.997], ["O", 0.5369, 0.5237, 0.7477], ["La", 0.1379, 0.9699, 0.9906], ["O", 0.7363, 0.9643, 0.9519], ["B", 0.3892, 0.2803, 0.8356], ["O", 0.8836, 0.4375, 0.7344], ["O", 0.6309, 0.7938, 0.3772], ["O", 0.3153, 0.9585, 0.0174], ["B", 0.8077, 0.3797, 0.0132], ["B", 0.944, 0.809, 0.8592], ["O", 0.0183, 0.025, 0.4451], ["B", 0.1132, 0.5833, 0.739], ["B", 0.8496, 0.9952, 0.2645], ["O", 0.0115, 0.4446, 0.1975], ["O", 0.4292, 0.602, 0.3903], ["O", 0.2925, 0.8445, 0.4151], ["O", 0.0939, 0.3386, 0.8892], ["B", 0.0783, 0.3427, 0.5324], ["O", 0.8544, 0.7309, 0.8545], ["O", 0.7523, 0.2958, 0.9559], ["B", 0.5592, 0.7098, 0.0386], ["B", 0.6586, 0.2407, 0.9916], ["O", 0.6978, 0.6303, 0.7994], ["O", 0.4282, 0.1687, 0.8431], ["O", 0.9142, 0.3572, 0.0441], ["O", 0.495, 0.4996, 0.2336], ["B", 0.5562, 0.8881, 0.7187], ["B", 0.6225, 0.5867, 0.7225], ["O", 0.9178, 0.2268, 0.2991], ["O", 0.2814, 0.3079, 0.8323], ["O", 0.6229, 0.2533, 0.0993], ["O", 0.458, 0.9343, 0.4387], ["O", 0.1511, 0.7685, 0.0273], ["B", 0.5502, 0.1907, 0.1658], ["O", 0.4552, 0.6775, 0.0105], ["O", 0.6874, 0.4474, 0.3017], ["B", 0.3467, 0.9421, 0.4475], ["O", 0.4012, 0.5194, 0.8956], ["B", 0.0684, 0.9024, 0.7165], ["O", 0.6506, 0.6359, 0.0377], ["O", 0.596, 0.8492, 0.6293], ["B", 0.5419, 0.1766, 0.8242], ["O", 0.8156, 0.7035, 0.6583], ["O", 0.1282, 0.9805, 0.771], ["O", 0.1294, 0.9128, 0.3267], ["La", 0.7919, 0.8008, 0.0674], ["O", 0.9529, 0.8667, 0.9527], ["B", 0.9951, 0.4273, 0.0893], ["O", 0.608, 0.1661, 0.9201], ["O", 0.9395, 0.7039, 0.1609], ["B", 0.1872, 0.8235, 0.3695], ["O", 0.3616, 0.7503, 0.6809], ["O", 0.7628, 0.4817, 0.0354], ["B", 0.0968, 0.4494, 0.91], ["O", 0.5203, 0.9298, 0.8075], ["O", 0.4485, 0.1128, 0.5879], ["O", 0.0571, 0.9045, 0.6001], ["O", 0.2904, 0.0263, 0.501], ["O", 0.3042, 0.5594, 0.237], ["O", 0.0758, 0.345, 0.6362], ["O", 0.158, 0.1179, 0.1397], ["O", 0.5578, 0.077, 0.1697], ["B", 0.4001, 0.5577, 0.2918], ["B", 0.2285, 0.179, 0.0737], ["O", 0.1244, 0.1797, 0.7861], ["B", 0.0536, 0.0112, 0.5513], ["B", 0.3814, 0.6001, 0.9683], ["O", 0.9449, 0.609, 0.3349], ["B", 0.7378, 0.6704, 0.5788], ["O", 0.1903, 0.6555, 0.6955], ["O", 0.0194, 0.5741, 0.6742], ["O", 0.1286, 0.5307, 0.8373], ["La", 0.4884, 0.9821, 0.9953], ["O", 0.2732, 0.1009, 0.6824], ["O", 0.0757, 0.3399, 0.4264], ["La", 0.6125, 0.9866, 0.339], ["B", 0.3612, 0.2327, 0.2224], ["B", 0.8925, 0.6757, 0.259], ["O", 0.5913, 0.1655, 0.7222], ["O", 0.3275, 0.2255, 0.1097], ["B", 0.5544, 0.1402, 0.6171], ["O", 0.5843, 0.8155, 0.0682], ["O", 0.9629, 0.9889, 0.2546]]}, "structure_after_r2scan": {"lattice_angstrom": [[11.827, -0.061, 0.134], [-0.061, 12.121, 0.074], [0.134, 0.074, 11.753]], "sites_fractional": [["La", 0.9837, 0.704, 0.5071], ["O", 0.7682, 0.9371, 0.2065], ["O", 0.061, 0.4878, 0.017], ["O", 0.8058, 0.1651, 0.6428], ["O", 0.935, 0.8459, 0.397], ["O", 0.0066, 0.8128, 0.7576], ["O", 0.27, 0.6166, 0.9966], ["B", 0.3325, 0.0904, 0.5898], ["O", 0.9018, 0.0955, 0.9038], ["O", 0.5955, 0.4536, 0.9428], ["O", 0.1871, 0.1791, 0.975], ["O", 0.4783, 0.3346, 0.8357], ["O", 0.4864, 0.2405, 0.2315], ["O", 0.7728, 0.7046, 0.2686], ["B", 0.2724, 0.7209, 0.7449], ["O", 0.1436, 0.7263, 0.373], ["B", 0.1495, 0.0952, 0.713], ["B", 0.5024, 0.4549, 0.8649], ["La", 0.1398, 0.6222, 0.1883], ["La", 0.4577, 0.7365, 0.5112], ["O", 0.7985, 0.2311, 0.4532], ["B", 0.7843, 0.6844, 0.772], ["B", 0.1716, 0.2471, 0.8734], ["B", 0.0001, 0.9338, 0.358], ["B", 0.8199, 0.0326, 0.9289], ["La", 0.8938, 0.4152, 0.3659], ["B", 0.7478, 0.1757, 0.5503], ["O", 0.0725, 0.1043, 0.615], ["O", 0.797, 0.0766, 0.3333], ["B", 0.7132, 0.7329, 0.3662], ["B", 0.9304, 0.4931, 0.6582], ["B", 0.2263, 0.7185, 0.9633], ["O", 0.2974, 0.2351, 0.3088], ["O", 0.6279, 0.616, 0.6136], ["La", 0.124, 0.1545, 0.3283], ["La", 0.9269, 0.2515, 0.7679], ["B", 0.5957, 0.4622, 0.279], ["O", 0.6365, 0.1356, 0.5303], ["O", 0.2463, 0.758, 0.8545], ["O", 0.7544, 0.6904, 0.469], ["B", 0.847, 0.1767, 0.3617], ["O", 0.9073, 0.4968, 0.544], ["B", 0.6617, 0.5209, 0.0012], ["O", 0.5316, 0.512, 0.7574], ["La", 0.1439, 0.9671, 0.9926], ["O", 0.7376, 0.9706, 0.9573], ["B", 0.3783, 0.2675, 0.8429], ["O", 0.8795, 0.4339, 0.7405], ["O", 0.6217, 0.7961, 0.364], ["O", 0.3253, 0.9628, 0.9937], ["B", 0.8147, 0.3843, 0.0226], ["B", 0.9415, 0.805, 0.8561], ["O", 0.9999, 0.0305, 0.4473], ["B", 0.1122, 0.5803, 0.7401], ["B", 0.8462, 0.9982, 0.2575], ["O", 0.0332, 0.4434, 0.2096], ["O", 0.4355, 0.5949, 0.3971], ["O", 0.2899, 0.8508, 0.4154], ["O", 0.0848, 0.3341, 0.898], ["B", 0.0871, 0.343, 0.5431], ["O", 0.848, 0.7299, 0.8546], ["O", 0.7699, 0.3038, 0.9537], ["B", 0.5566, 0.7052, 0.0118], ["B", 0.6701, 0.2497, 0.9829], ["O", 0.6913, 0.6239, 0.8043], ["O", 0.4268, 0.1643, 0.8436], ["O", 0.9131, 0.3615, 0.0735], ["O", 0.4996, 0.4893, 0.2402], ["B", 0.5896, 0.9012, 0.6877], ["B", 0.6149, 0.58, 0.7282], ["O", 0.9295, 0.2258, 0.3007], ["O", 0.274, 0.3024, 0.837], ["O", 0.6358, 0.2492, 0.0946], ["O", 0.4559, 0.9385, 0.447], ["O", 0.1634, 0.7705, 0.0423], ["B", 0.5569, 0.1864, 0.1569], ["O", 0.4555, 0.6751, 0.9709], ["O", 0.6923, 0.4388, 0.3109], ["B", 0.3431, 0.9472, 0.4499], ["O", 0.3988, 0.493, 0.9143], ["B", 0.0661, 0.9022, 0.7128], ["O", 0.6413, 0.628, 0.0369], ["O", 0.6185, 0.8404, 0.606], ["B", 0.5369, 0.2196, 0.8169], ["O", 0.8059, 0.7031, 0.6572], ["O", 0.1232, 0.9793, 0.77], ["O", 0.1239, 0.9212, 0.338], ["La", 0.7877, 0.7972, 0.0668], ["O", 0.9544, 0.8613, 0.9502], ["B", 0.0024, 0.4284, 0.1026], ["O", 0.6159, 0.1899, 0.9032], ["O", 0.937, 0.6943, 0.1542], ["B", 0.1817, 0.8311, 0.3742], ["O", 0.3617, 0.7546, 0.6826], ["O", 0.7648, 0.4837, 0.0404], ["B", 0.0939, 0.4447, 0.9123], ["O", 0.5602, 0.9618, 0.7678], ["O", 0.4433, 0.1219, 0.5795], ["O", 0.0558, 0.9089, 0.5952], ["O", 0.2844, 0.0336, 0.4962], ["O", 0.3127, 0.5628, 0.2393], ["O", 0.0817, 0.3518, 0.6483], ["O", 0.1803, 0.1007, 0.1514], ["O", 0.5559, 0.0741, 0.155], ["B", 0.4071, 0.5532, 0.2965], ["B", 0.2359, 0.1731, 0.0789], ["O", 0.1156, 0.1754, 0.7933], ["B", 0.0428, 0.0161, 0.5519], ["B", 0.3787, 0.5901, 0.961], ["O", 0.9375, 0.6081, 0.3364], ["B", 0.7232, 0.6745, 0.5797], ["O", 0.1906, 0.6535, 0.6946], ["O", 0.013, 0.5774, 0.6823], ["O", 0.1327, 0.5192, 0.8332], ["La", 0.5008, 0.9913, 0.964], ["O", 0.2667, 0.1064, 0.6811], ["O", 0.0833, 0.3347, 0.4359], ["La", 0.6073, 0.9907, 0.3336], ["B", 0.3689, 0.2352, 0.2206], ["B", 0.8872, 0.6698, 0.255], ["O", 0.5778, 0.2101, 0.7046], ["O", 0.3338, 0.2277, 0.1066], ["B", 0.5486, 0.155, 0.611], ["O", 0.5843, 0.8111, 0.0302], ["O", 0.9606, 0.9886, 0.2516]]}, "run_times": ["r²SCAN and HSE06 on the channel's crystal in our DFT code (4 atoms): 11 s on 16 vCPUs (Intel Xeon).", "melt, quench and vibrations of the glass with PET-MAD, 6 runs (125 atoms): 1,100 to 3,054 s each on 4 vCPUs (AMD EPYC, Intel Xeon).", "r²SCAN relaxation of the glass in our DFT code, 6 runs (125 atoms): 341 to 1,145 s each on 16 vCPUs (AMD EPYC, Intel Xeon).", "levels of the glass in our DFT code, once with HSE06 and twice with dielectric-dependent PBE0, 6 runs (125 atoms): 296 to 749 s each on 16 vCPUs (AMD EPYC, Intel Xeon).", "melt and quench of the insulator on the channel with PET-MAD, 10 runs (302 atoms): 849 to 2,115 s each on 16 vCPUs (AMD EPYC, Intel Xeon).", "r²SCAN relaxation of the stack in our DFT code, 10 runs (392 atoms): 367 to 1,324 s each on 16 vCPUs (AMD EPYC, Intel Xeon)."]}